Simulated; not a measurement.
{"formula": "PtBi2", "space_group": "Pa-3", "property": "dilute substitutional solute", "of": {"solute": "Al"}, "method": {"name": "r²SCAN+rVV10 supercell, relaxed in a fixed cell and corrected for its strain", "program": "dft", "known_error": "In pure non-magnetic metals, plain r²SCAN missed 22 measured heats of solution by 0.13 eV on average and up to 0.5, 32 changes of volume by 0.6 Å³ and up to 3.8, with transition metals' the worst, and 18 bindings with a vacancy by 0.07 eV and up to 0.2, and all three heats at saturation were 0.3 to 0.7 eV too high; no compound was checked."}, "notes": ["One atom of Al took the place of one of Bi or Pt in a supercell of 48 atoms that repeats every 11.7 Å, and the atoms were relaxed in the fixed cell. Each of two unlike sites was calculated.", "The values leave out spin–orbit coupling.", "The remaining notes are on the crystal's structure and ground state.", "A real form can lie above another if it is made at high pressure or temperature. DFT can also misrank two forms, as r²SCAN puts rutile above anatase, and hcp Co above bcc."], "structure": {"cell": {"a": 6.734}, "sites": [["Pt", "4a", 0, 0, 0], ["Bi", "8c", 0.3709, 0.3709, 0.3709]], "relaxed_in": "r²SCAN+rVV10", "starting_structure": "a measured one from the Crystallography Open Database"}, "values": {"replaces": "Bi", "heat_of_solution_from_its_element_eV": -0.1, "chemical_potential_of_the_replaced_atom_for_that_heat_from_its_element_eV": -0.26, "heat_of_solution_at_saturation_eV": 1.54, "change_of_volume_Å3_per_solute_atom": -9.8}, "ground_state": {"method": "r²SCAN+rVV10", "program": "dft", "energy_above_hull_meV_per_atom": 7, "magnetic_order": "none"}, "notes_on_the_results": {"notes": ["Its heat of solution on Bi is −0.10 eV, counted from fcc Al (space group Fm-3m), so dissolving it gives off heat. That is for the growth of the host that favours the solute most, with a chemical potential, counted from the element at 0 K, of −0.26 eV for Bi, in equilibrium with solid PtBi from the Materials Project. The heat would be 0.47 eV on Pt, in the growth that favours each. So those differences needn't be site preferences. The Al prefers the site of Bi to that of Pt by 1.09 eV where the host is grown poorest in Bi, and the site of Bi to that of Pt by 0.31 eV where it is poorest in Pt. At saturation the heat on Bi is 1.54 eV, with chemical potentials, counted from the elements at 0 K, of −1.38 eV for Al and 0.00 eV for Bi, in equilibrium with elemental Bi and solid PtAl from the Materials Project. The higher the heat at saturation, the less dissolves.", "With the Al on Bi, relaxing moves the nearest atoms: 3 Pt by 0.19 Å inwards; 1 Bi by 0.22 Å inwards. The Al ends 0.12 Å off the site, and as nearest neighbours has 3 Pt at 2.58 Å and 1 Bi at 2.92 Å. By the cell's stress and the host's bulk modulus, each atom of Al would shrink the crystal by 9.8 Å³, or 39% of a mean atom's volume. For the fixed cell's strain, 0.02 eV has been taken off its energy there. This state has no moments, and no run started with one on the solute.", "On Pt the Al would change the volume by +8.2 Å³, and has 6 Bi at 2.86 Å.", "No site between the atoms was calculated. Each cell was relaxed again after the Al had been pushed 0.3 Å off its place, so that no symmetry could hold it. That gained no more than 0.02 eV. A lower form may still have been missed. Zero-point motion and the entropy of vibrations are left out.", "The remaining notes are on the crystal's structure and ground state.", "The crystal lies 7 meV per atom above another structure of this formula, one from the Materials Project in space group Pbca.", "Spin–orbit coupling takes the ground state's density of states at the Fermi level from 0.27 to 0.20 per eV per atom."]}, "run_times": {"this_property": ["Choice of a supercell: 2 s on 16 vCPUs (AMD EPYC).", "r²SCAN+rVV10 single point, 7 runs: from 7 s (12 atoms, 500 k-points) to 1.9 min (48 atoms, 3×3×3 k-mesh, spin-polarised) on 16 vCPUs, summing to 5.7 min.", "r²SCAN+rVV10 relaxation in a fixed cell, 6 runs (48 atoms, 3×3×3 k-mesh): from 23 s (4 steps) to 2.6 min (5 steps) on 16 vCPUs, summing to 7.3 min.", "Together these used 3.5 vCPU-hours.", "Its runs, timed or not, include those on the perfect crystal, but not any shared ones behind its elements' energies and its competing phases."]}}